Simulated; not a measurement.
{"formula": "LuRh2", "space_group": "Fd-3m", "property": "electric field gradients and quadrupole couplings", "method": {"name": "r²SCAN", "program": "dft", "known_error": "In our tests on 74 crystals, 83 quadrupole couplings of various elements lay typically 10% from the measured ones, and within 25% four times in five, though small ones can be far off."}, "notes": ["The gradients are for atoms at rest. Vzz is the tensor's principal value of largest size.", "Spin–orbit coupling is left out, which can move the gradients at and beside Lu. In our tests it moved some heavy elements' by next to nothing, and Bi's in Bi₂Se₃ by over half."], "values": {"sites": {"Lu": {"Vzz_1e21_V_per_m2": 0.0}, "Rh": {"Vzz_1e21_V_per_m2": -5.11, "asymmetry": 0.0, "Vzz_axis": "along ⟨111⟩"}}}, "structure": {"origin_choice": 2, "cell": {"a": 7.415}, "sites": [["Lu", "8a", 0.125, 0.125, 0.125], ["Rh", "16d", 0.5, 0.5, 0.5]], "relaxed_in": "r²SCAN", "starting_structure": "a measured one from the Crystallography Open Database"}, "ground_state": {"method": "r²SCAN", "program": "dft", "energy_above_hull_meV_per_atom": 0, "magnetic_order": "none"}, "notes_on_the_results": {"notes": ["Among the atoms of Rh, Vzz lies along 4 different directions.", "By Löwdin's projections, Rh's d orbitals hold 8.29 electrons, and dxy + dx²−y² − (dxz + dyz)/2 − dz² is +0.18, with z along the axis of Vzz. These counts move charge from anions to cations, so they compare only between sites with like neighbours, and to about 0.03 electron. A positive imbalance makes Vzz more positive, but uneven p orbitals, which aren't counted, often outweigh it."]}, "run_times": {"this_property": ["r²SCAN single point with electric field gradients, 2 runs (6 atoms): 15 s (12×12×12 k-mesh) and 26 s (16×16×16 k-mesh) on 4 vCPUs (AMD EPYC).", "r²SCAN single point (6 atoms, 1,024 k-points): 10 s on 4 vCPUs (AMD EPYC).", "Together these used 3.4 vCPU-minutes."]}}